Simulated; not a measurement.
{"formula": "Cs3Er(PO4)2", "space_group": "P-3m1", "property": "relaxed structure and formation energy", "method": {"name": "r²SCAN", "program": "our DFT code", "known_error": "On compounds of trivalent lanthanides with 4f in the core in our tests, it missed measured volumes by 1.5% and five formation enthalpies by 0.1 eV per atom on average. Its competing phases and elements may have used any of our builds. Put on one zero, their energies agreed within 0.13 meV per atom in nine of ten, but about one magnetic run in fifty ended in another state."}, "notes": ["A learned potential took the relaxation's first steps, and DFT finished it. No distortion of lower symmetry was looked for, except any that an order of spins or orbitals brings, so the crystal may be unstable against one.", "The hull is built from a list of measured and predicted phases of these elements, in the same method. Most of those were relaxed by a learned potential and then loosely by DFT, which in a few left the potential's cell as it was.", "A label such as Cs1 counts that element's sites, in the structure's order.", "The formation energy is relative to bcc Cs, hcp Er (taken without spin, though weak 5d moments would lower that metal by about 20 meV per atom in r²SCAN with 4f frozen), black P (measured enthalpies usually start from red P or else from white P, which lies higher) and O₂ molecules.", "Our list of phases has no other structure of this formula, so none was compared.", "Er is calculated as trivalent, with its 4f electrons held in the core, so their moment and levels are left out. Its PAW file is pslibrary's, regenerated with an added f projector that was set by agreement with VASP.", "Holding 4f in the core leaves false steps in formation energy from one lanthanide to the next. In our tests against measurement, and relative to La₂O₃, the sesquioxides in plain r²SCAN are bound too weakly by 0.4 eV for each Pr, 0.25 for Nd and 0.1 for Sm, and too strongly by up to 0.1 for Tb to Er and 0.2 for Tm. Gd's and Lu's, with 4f in the valence, are 0.15 and 0.2 too weak on that scale. The steps are smaller in alloys. The energy above the hull mostly cancels these steps. A frozen 4f shell overstates the lanthanides' contraction. In our r²SCAN tests against measured cells, insulators' volumes were typically 2% too large with Pr or Nd and 1 to 2% too small with Dy to Tm, against 0.5% too large with Y, La or Lu.", "The gap in r²SCAN is usually too narrow, but the 4f levels that are left out, above all Pr's and Tb's, can really lie inside a wide gap, and make the real one narrower still."], "values": {"formation_energy_eV_per_atom": -2.801, "energy_above_hull_meV_per_atom": 0, "band_gap_eV": 5.67, "gap_is_direct": false, "least_direct_gap_eV": 5.83, "density_g_per_cm3": 5.13, "volume_Å3_per_atom": 17.48, "magnetic_order_without_4f_moments": "none", "dimensions_of_bonding": 3, "is_polar": false, "nearest_neighbours_Å": {"P–O": 1.53, "Er–O": 2.23, "Cs–O": 2.96}, "neighbours": {"Cs1": "12 O (6 at 3.46 and 6 at 3.56 Å)", "Cs2": "10 O (1 at 2.96, 6 at 3.07 and 3 at 3.45 Å) [3 more O at 3.86 Å]", "Er": "6 O at 2.23 Å [ErO₆ octahedron]", "P": "4 O (1 at 1.53 and 3 at 1.55 Å)", "O1": "1 P at 1.53 Å and 7 Cs (1 at 2.96, 3 at 3.45 and 3 at 3.46 Å)", "O2": "1 P at 1.55 Å, 1 Er at 2.23 Å and 3 Cs (2 at 3.07 and 1 at 3.56 Å)"}, "shortest_distances_of_other_pairs_Å": {"Cs–P": 3.36, "Cs–Cs": 3.85}, "lowest_mixture_of_other_formulas": [{"formula": "Cs3PO4", "space_group": "Pnma", "share_of_atoms": 0.571, "formation_energy_eV_per_atom": -2.348, "structure_is_from": "the Materials Project"}, {"formula": "ErPO4", "space_group": "I4_1/amd", "share_of_atoms": 0.429, "formation_energy_eV_per_atom": -3.337, "structure_is_from": "the Materials Project"}], "energy_above_that_mixture_meV_per_atom": -29}, "structure": {"cell": {"a": 5.741, "c": 8.571}, "sites": [["Cs", "1a", 0, 0, 0], ["Cs", "2d", "1/3", "2/3", 0.2285], ["Er", "1b", 0, 0, 0.5], ["P", "2d", "1/3", "2/3", 0.7054], ["O", "2d", "1/3", "2/3", 0.8835], ["O", "6i", 0.1861, 0.8139, 0.645]], "relaxed_in": "r²SCAN", "before_relaxation": {"source": "a guess, made by putting other elements into another crystal's structure, and relaxing or resizing it with learned potentials", "space_group": "P-3m1", "cell": {"a": 5.744, "c": 8.618}, "sites": [["Cs", "1a", 0, 0, 0], ["Cs", "2d", "1/3", "2/3", 0.2276], ["Er", "1b", 0, 0, 0.5], ["P", "2d", "1/3", "2/3", 0.7046], ["O", "2d", "1/3", "2/3", 0.8818], ["O", "6i", 0.1861, 0.8139, 0.6443]]}}, "notes_on_the_results": {"notes": ["Through its 6 O, Er shares corners with 6 P. Through its 4 O, P shares corners with 3 Er. That count leaves out Cs.", "The relaxed crystal is itself among the listed phases, one built by analogy with a form of Rb₃YP₂O₈.", "No moments survive from a start with parallel spins.", "The band gap is indirect, from A to Γ. The least direct gap lies at a point near k = (0, 0, 0.07). Here k is in the reciprocal axes of the conventional cell."]}, "run_times": {"relaxation_and_ground_state": ["The learned potential PET-OMat, first guess at the structure, which DFT may not use (14 atoms): 9 s on 4 vCPUs (Intel Xeon).", "Our DFT code, r²SCAN single point, 2 runs (14 atoms): 12 s (48 k-points, spin-polarised) and 21 s (240 k-points) on 4 vCPUs (Intel Xeon).", "Our DFT code, r²SCAN relaxation (14 atoms, 48 k-points, 5 steps): 16 s on 4 vCPUs (Intel Xeon).", "Our DFT code, r²SCAN single point with band energies (14 atoms, 48 k-points, bands at 63 k-points): 8 s on 16 vCPUs (Intel Xeon).", "Our DFT code, r²SCAN single point with band energies, 2 runs (14 atoms, 48 k-points): 9 s (bands at 9 k-points) and 13 s (bands at 23 k-points) on 4 vCPUs (Intel Xeon).", "Together these used 7.5 vCPU-minutes."]}}